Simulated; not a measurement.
{"formula": "V2O3F", "space_group": "Amm2", "property": "Bader charges", "method": {"name": "r²SCAN+U (U = 1 eV on V), with Bader's analysis of the density", "program": "our DFT code", "known_error": "In our tests on over 100 crystals, our DFT code's and VASP's mean charges of an element differed by 0.01 e in the median, and by about 0.3 e at most, in perchlorates, where our DFT code's match a calculation with all the electrons."}, "notes": ["Sites are numbered by element in the order of the structure's list, and are given only where an element's atoms differ by 0.05 e or more.", "A Bader charge is not an oxidation state: in a salt it's usually smaller, and in an alloy it also counts how the atoms share the space.", "Our own script averages the atoms' charges, and gives any maximum of the density on a bond between two like atoms of a non-metal or metalloid to those atoms.", "The remaining notes are on the crystal's structure and ground state.", "In our tests on oxides, the gap in r²SCAN with a U missed measured ones by 0.5 eV on average, and was about as often too wide as too narrow.", "r²SCAN+U can choose the wrong magnetic order, or give one to a crystal that really has none."], "values": {"mean_charges_e": {"V": 2.11, "O": -1.15, "F": -0.77}, "charges_of_unlike_sites_e": {"V1": 2.18, "V2": 2.04, "V3": 2.05, "V4": 2.18, "V5": 2.05, "V6": 2.18, "O1": -1.12, "O2": -1.12, "O3": -1.12, "O4": -1.17, "O5": -1.17, "O6": -1.17}, "mean_basin_volumes_Å3": {"V": 7.5, "O": 12.4, "F": 11.8}}, "structure": {"cell": {"a": 14.759, "b": 6.277, "c": 6.903}, "sites": [["V", "2a", 0, 0, 0], ["V", "2b", 0.5, 0, 0.4395], ["V", "4c", 0.1, 0, 0.4453], ["V", "4c", 0.1997, 0, 0.8906], ["V", "4c", 0.3003, 0, 0.4462], ["V", "4c", 0.3995, 0, 0.9973], ["O", "2a", 0, 0, 0.2504], ["O", "4c", 0.1999, 0, 0.6403], ["O", "4c", 0.4002, 0, 0.2495], ["O", "4e", 0.5, 0.1935, 0.9501], ["O", "8f", 0.0999, 0.1929, 0.9454], ["O", "8f", 0.2996, 0.193, 0.9444], ["F", "2a", 0, 0, 0.6387], ["F", "4c", 0.2003, 0, 0.2524], ["F", "4c", 0.3996, 0, 0.6397]], "relaxed_in": "r²SCAN+U (U = 1 eV on V)", "starting_structure": "a calculated one from the Materials Project"}, "ground_state": {"method": "r²SCAN+U", "program": "our DFT code", "energy_above_hull_meV_per_atom": 1, "magnetic_order": "ferromagnetic"}, "run_times": {"this_property": ["Our DFT code, r²SCAN+U single point with Bader charges (30 atoms, 120 k-points, spin-polarised): 1.9 min on 16 vCPUs (Intel Xeon)."]}}